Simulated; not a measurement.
{"formula": "BaHfTe3", "space_group": "Pnma", "property": "orbital make-up of the electronic states", "method": {"name": "r²SCAN+rVV10, with Löwdin's projections of the states", "program": "our DFT code", "known_error": "In our tests on 61 crystals, our DFT code and VASP agreed within 0.05 eV on a centre and 1 point on a share nine times in ten, but another choice of orbitals often changes a share by 10 to 60% of itself, and typically moves a centre by 0.1 eV, or by 0.3 for an early metal's d and 0.7 for a metal's p."}, "notes": ["Our DFT code projects the states on free atoms' orbitals, made orthogonal by Löwdin's method, and our own script averages over energy, so counts and shares are approximate.", "A shell's centre is the mean energy of the middle 80% of its filled states, over all its element's atoms, and its marks are the means around their 10% and 90% points. Its count includes its share of the bonds, so a formally empty shell has one too.", "Energies are from the valence-band top, and states are counted down to −17 eV. A shell may have gaps between its marks, so its centre is a mean and needn't be a level. Weight in a distant band can pull a mark far out, and the centre too.", "The shares of the highest filled and the lowest empty state are means over any states that are degenerate with them. Those within 0.3 eV can differ, since a flatter band nearby can outweigh that state.", "The rest of the states lies in shells that aren't named, such as most elements' outer s, or in no orbital, as between the atoms. Most metals' empty p shells aren't projected on, so their neighbours' counts and shares take in part of that weight.", "The empty d shell of Ba is projected on for the shares, and not for the counts.", "The d shell of Ba is wide enough to take in part of the neighbours' states, so its weight in the filled states can be too high.", "These states are calculated without spin–orbit coupling, which would split Ba 5p, Hf 5d and Te 5p, and could mix or swap the make-up of the band edges.", "The remaining notes are on the crystal's structure and ground state.", "The ground state's band edges weren't searched for again with spin–orbit coupling, so its gap with that may be too wide. The ground state's two gaps alone don't show whether spin–orbit coupling has inverted the bands."], "caution": "The crystal's structure or ground state is in some doubt; see the notes after the results.", "structure": {"cell": {"a": 9.7, "b": 4.279, "c": 16.023}, "sites": [["Ba", "4c", 0.0666, 0.25, 0.1743], ["Hf", "4c", 0.3377, 0.25, 0.9425], ["Te", "4c", 0.2129, 0.25, 0.7855], ["Te", "4c", 0.3356, 0.25, 0.5053], ["Te", "4c", 0.4726, 0.25, 0.1069]], "relaxed_in": "r²SCAN+rVV10", "starting_structure": "a calculated one from the Alexandria database"}, "values": {"filled_shells": {"Ba 5p": {"electrons_per_atom": 6.0, "centre_eV": -13.66, "lower_mark_eV": -13.9, "upper_mark_eV": -13.1}, "Hf 5d": {"electrons_per_atom": 2.7, "centre_eV": null, "lower_mark_eV": null, "upper_mark_eV": -1.5}, "Te 5s": {"electrons_per_atom": 1.8, "centre_eV": -10.94, "lower_mark_eV": -11.8, "upper_mark_eV": -9.3}, "Te 5p": {"electrons_per_atom": 4.8, "centre_eV": -2.54, "lower_mark_eV": -4.3, "upper_mark_eV": -1.1}}, "shares_within_0.3_eV_of_the_valence_band_top_percent": {"Te 5p": 83, "Hf 5d": 11, "Ba 5d": 2, "Te 5s": 1, "the rest": 3}, "shares_within_0.3_eV_of_the_conduction_band_bottom_percent": {"Hf 5d": 66, "Te 5p": 14, "Ba 5d": 11, "Te 5s": 1, "the rest": 8}, "shares_of_the_highest_filled_state_percent": {"Te 5p": 65, "Hf 5d": 24, "Ba 5d": 7, "Te 5s": 1, "the rest": 3}, "shares_of_the_lowest_empty_state_percent": {"Hf 5d": 56, "Ba 5d": 19, "Te 5p": 16, "Te 5s": 1, "the rest": 8}}, "ground_state": {"method": "r²SCAN+rVV10", "program": "our DFT code", "energy_above_hull_meV_per_atom": 0, "magnetic_order": "none"}, "notes_on_the_results": {"notes": ["Part of Hf 5d lies far down, among the s bands, which pull its lower mark down to −8.8 eV, and can pull its centre too, which comes out at −3.22 eV, so neither is given as a value.", "The highest energy at which Ba 5p holds most of the states is −13.55 eV, with no empty range between that and the next filled states.", "The remaining notes are on the crystal's structure and ground state.", "In r²SCAN+rVV10, a gap as narrow as this crystal's is often half the real one, or less."]}, "run_times": {"this_property": ["Our DFT code, r²SCAN+rVV10 single point with density of states, 2 runs (20 atoms, 63 k-points, 312-point k-mesh for the density of states): 91 s to 1.8 min each on 16 vCPUs (AMD EPYC).", "Of these, the runs added for the analysis of the shells (methods run: r²SCAN+rVV10) used 28 vCPU-minutes.", "Of these, the runs added for the analysis of the band edges (methods run: r²SCAN+rVV10) used 24 vCPU-minutes.", "A calculation may also rest on runs that weren't added for it."]}}